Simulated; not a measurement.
{"formula": "Y5CoZn4", "space_group": "P4/mmm", "property": "relaxed structure and formation energy", "method": {"name": "r²SCAN", "program": "dft", "known_error": "On magnetic metals in our tests, it missed measured formation enthalpies by 0.08 eV per atom and volumes by 2% on average. Its competing phases and elements may have used any of our builds. Put on one zero, their energies agreed within 0.13 meV per atom in nine of ten, but about one magnetic run in fifty ended in another state."}, "notes": ["A learned potential took the relaxation's first steps, and DFT finished it. No distortion of lower symmetry was looked for, except any that an order of spins or orbitals brings, so the crystal may be unstable against one.", "The hull is built from a list of measured and predicted phases of these elements, in the same method. Most of those were relaxed by a learned potential and then loosely by DFT, which in a few left the potential's cell as it was.", "In our tests the cohesive energies of 22 transition metals missed by 0.4 eV per atom on average, and a compound carries its elements' errors in proportion.", "The states at the Fermi level are averaged over about 0.1 eV.", "A label such as Y1 counts that element's sites, in the structure's order.", "The formation energy is relative to hcp Y (ferromagnetic in r²SCAN, unlike the real metal; the moments lower that metal by about 40 meV per Y atom), ferromagnetic fcc Co (lower in r²SCAN than its usual form) and hcp Zn.", "Our list of phases has no other structure of this formula, so none was compared.", "r²SCAN puts the magnetic metals Cr, Fe and Co too low in energy beside many of their compounds, so one that has been made can seem unstable, most of all where that element is among its competing phases. In our tests, the formation energies of CoSb, Co₂P, Zr₂Co, HfCo₂, FeGe, FeSi and Cr₃Si lay about 0.1 to 0.2 eV per atom above measured ones, but those of Pt's alloys with Cr or Fe (CrPt₃, FePt, FePt₃ and Fe₃Pt) lay about as far below.", "r²SCAN can give a metal moments that are too large, or that the real one lacks, and can choose the wrong order."], "caution": "Some of these results are doubtful; see the notes after them.", "structure": {"cell": {"a": 3.526, "c": 17.733}, "sites": [["Y", "1a", 0, 0, 0], ["Y", "2g", 0, 0, 0.2029], ["Y", "2g", 0, 0, 0.4079], ["Co", "1d", 0.5, 0.5, 0.5], ["Zn", "2h", 0.5, 0.5, 0.1015], ["Zn", "2h", 0.5, 0.5, 0.3046]], "relaxed_in": "r²SCAN", "before_relaxation": {"source": "a calculated one from the Alexandria database", "space_group": "P4/mmm", "cell": {"a": 3.525, "c": 17.818}, "sites": [["Y", "1a", 0, 0, 0], ["Y", "2g", 0, 0, 0.2039], ["Y", "2g", 0, 0, 0.4094], ["Co", "1d", 0.5, 0.5, 0.5], ["Zn", "2h", 0.5, 0.5, 0.1026], ["Zn", "2h", 0.5, 0.5, 0.3048]]}}, "values": {"formation_energy_eV_per_atom": -0.335, "energy_above_hull_meV_per_atom": 0, "cohesive_energy_eV_per_atom": 3.46, "band_gap_eV": 0.0, "states_at_fermi_level_per_eV_per_atom": 0.74, "unenhanced_sommerfeld_coefficient_mJ_per_K2_per_mol_of_atoms": 1.75, "density_g_per_cm3": 5.76, "volume_Å3_per_atom": 22.05, "magnetic_order": "antiferromagnetic", "kind_of_order_is_decided_in_this_method": false, "net_moment_μB_per_formula_unit": 0.0, "dimensions_of_bonding": 3, "is_polar": false, "nearest_neighbours_Å": {"Y–Co": 2.98, "Y–Zn": 3.07}, "neighbours": {"Y1": "8 Zn at 3.08 Å and 6 Y (4 at 3.53 and 2 at 3.60 Å)", "Y2": "8 Zn (4 at 3.07 and 4 at 3.08 Å) and 6 Y (4 at 3.53, 1 at 3.60 and 1 at 3.64 Å)", "Y3": "4 Co at 2.98 Å, 4 Zn at 3.09 Å and 6 Y (1 at 3.27, 4 at 3.53 and 1 at 3.64 Å)", "Co": "8 Y at 2.98 Å [cube]", "Zn1": "8 Y (4 at 3.07 and 4 at 3.08 Å)", "Zn2": "8 Y (4 at 3.08 and 4 at 3.09 Å)"}, "shortest_distances_of_other_pairs_Å": {"Co–Zn": 3.47, "Co–Co": 3.53, "Zn–Zn": 3.53}, "lowest_mixture_of_other_formulas": [{"formula": "Y4CoZn3", "space_group": "P4/mmm", "share_of_atoms": 0.8, "formation_energy_eV_per_atom": -0.322, "structure_is_from": "Alexandria"}, {"formula": "YZn", "space_group": "Pm-3m", "share_of_atoms": 0.2, "formation_energy_eV_per_atom": -0.385, "structure_is_from": "the Materials Project"}], "energy_above_that_mixture_meV_per_atom": 0}, "notes_on_the_results": {"notes": ["The relaxed crystal is itself among the listed phases, one from Alexandria.", "The magnetic order is undecided, since the lowest states are too close to rank with confidence."]}, "run_times": {"relaxation_and_ground_state": ["The learned potential PET-OMat, first guess at the structure, which DFT may not use (10 atoms): 11 s on 4 vCPUs (AMD EPYC).", "r²SCAN single point, 3 runs (10 atoms): from 13 s (256 k-points, light settings) to 31 s (256 k-points, spin-polarised, light settings) on 4 vCPUs (AMD EPYC), summing to 67 s.", "r²SCAN single point, 11 runs (spin-polarised): from 15 s (10 atoms, 484 k-points, light settings) to 54 s (40 atoms, 64 k-points, light settings) on 16 vCPUs (AMD EPYC), summing to 5.5 min.", "r²SCAN relaxation (10 atoms, 256 k-points, spin-polarised, 5 steps): 24 s on 16 vCPUs (AMD EPYC).", "r²SCAN single point with band energies (20 atoms, 196 k-points, bands at 92 k-points, spin-polarised): 68 s on 16 vCPUs (AMD EPYC).", "Together these used 1.9 vCPU-hours."]}}